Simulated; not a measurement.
{"formula": "LiAu2F8", "space_group": "C2/m", "property": "magnetic ground state among collinear orders", "method": {"name": "r²SCAN+rVV10", "program": "dft", "known_error": "On insulators without a U in our tests, it told rightly whether a magnet has a net moment or is an antiferromagnet in 124 of 135, missed measured ordered moments by 0.4 μB on average, and gave an order to 9 of 22 that really have none. Its competing phases and elements may have used any of our builds. Put on one zero, their energies agreed within 0.13 meV per atom in nine of ten, but about one magnetic run in fifty ended in another state."}, "notes": ["The moments are spins alone, and a site's is that within a sphere whose radius is about 0.4 of its atom's shortest bond.", "A label such as F1 counts that element's sites, in the structure's order.", "The values with spin–orbit coupling rest on a further run, with no atom moved and the spins started along c. All the others leave it out."], "caution": "Some of these results are doubtful; see the notes after them.", "structure": {"cell": {"a": 9.044, "b": 6.358, "c": 4.967, "beta": 103.93}, "sites": [["Li", "2a", 0, 0, 0], ["Au", "4i", 0.3246, 0, 0.7458], ["F", "4i", 0.1112, 0, 0.7217], ["F", "4i", 0.46, 0, 0.2336], ["F", "8j", 0.1708, 0.1972, 0.239]], "relaxed_in": "r²SCAN+rVV10", "starting_structure": "a calculated one from the Alexandria database"}, "values": {"magnetic_order": "antiferromagnetic", "kind_of_order_is_decided_in_this_method": true, "net_moment_μB_per_formula_unit": 0.0, "site_moments_μB": {"Au": [0.16, -0.16], "F1": [0.04, -0.04], "F2": [0.11, -0.11]}, "with_spin_orbit": {"sizes_of_spin_moments_μB": {"Au": 0.13}}, "without_it_on_the_same_k_points": {"sizes_of_spin_moments_μB": {"Au": 0.16}}, "list_of_orders": [{"order": "the ground state's order (spins opposed in half of the Au–Au pairs at 4.04 Å, half at 4.46 Å and all at 4.48 Å)", "energy_meV_per_magnetic_atom": -10.8}, {"order": "spins opposed in none of the Au–Au pairs at 4.04 Å, all at 4.46 Å and all at 4.48 Å", "energy_meV_per_magnetic_atom": -10.2}, {"order": "spins opposed in all of the Au–Au pairs at 4.04 Å, none at 4.46 Å and all at 4.48 Å", "energy_meV_per_magnetic_atom": -8.9}, {"order": "spins opposed in half of the Au–Au pairs at 4.04 Å, half at 4.46 Å and none at 4.48 Å", "energy_meV_per_magnetic_atom": -0.5}, {"order": "parallel spins", "energy_meV_per_magnetic_atom": 0}]}, "ground_state": {"method": "r²SCAN+rVV10", "program": "dft", "energy_above_hull_meV_per_atom": 50}, "notes_on_the_results": {"notes": ["By their coarse meshes of k-points, the list's energies can be several meV off.", "Spins are parallel out to 3.55 Å, and opposed in half of the Au–Au pairs at 4.04 Å and in all at 4.45 Å. The spins form alternating (1 1 −1) layers, 3.8 Å apart.", "This is the lowest state found from 18 collinear starts. The list's distances and energies, per Au, are from rougher runs with fewer k-points, on the structure relaxed from parallel spins. With the two compared states relaxed and with the full k-points, this state lies 11.2 meV per Au below parallel spins. The list leaves out further states, from +1.9 up.", "In r²SCAN+rVV10, a gap as narrow as this crystal's is often half the real one, or less."]}}